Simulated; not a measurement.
{"formula": "Y3Ag2Al3", "space_group": "Cmcm", "property": "electric field gradients and quadrupole couplings", "method": {"name": "r²SCAN", "program": "dft", "known_error": "In our tests on 74 crystals, 83 quadrupole couplings of various elements lay typically 10% from the measured ones, and within 25% four times in five, though small ones can be far off."}, "notes": ["The gradients are for atoms at rest. Vzz is the tensor's principal value of largest size. A coupling is the size of eQVzz/h, for the isotope's tabulated quadrupole moment Q (Stone, IAEA, INDC(NDS)-0833, 2021). A site's number counts its element's sites in the structure's order."], "caution": "Some of these results are doubtful; see the notes after them.", "structure": {"cell": {"a": 4.498, "b": 10.734, "c": 14.863}, "sites": [["Y", "4c", 0, 0.1375, 0.25], ["Y", "8f", 0, 0.4115, 0.11], ["Ag", "8f", 0, 0.2953, 0.5993], ["Al", "4c", 0, 0.8454, 0.25], ["Al", "8f", 0, 0.1127, 0.038]], "relaxed_in": "r²SCAN", "starting_structure": "a calculated one from the Alexandria database"}, "values": {"sites": {"Y1": {"Vzz_1e21_V_per_m2": 4.62, "asymmetry": 0.78}, "Y2": {"Vzz_1e21_V_per_m2": 3.25, "asymmetry": 0.68}, "Ag": {"Vzz_1e21_V_per_m2": 5.88, "asymmetry": 0.1}, "Al1": {"Vzz_1e21_V_per_m2": 0.89, "asymmetry": 0.25, "Vzz_axis": "along c", "isotope": "27Al", "quadrupole_coupling_size_MHz": 3.14, "highest_NQR_line_MHz": 0.932}, "Al2": {"Vzz_1e21_V_per_m2": 1.64, "asymmetry": 0.37, "Vzz_axis": "at 82° to its shortest bond (to Ag)", "isotope": "27Al", "quadrupole_coupling_size_MHz": 5.83, "highest_NQR_line_MHz": 1.7}}}, "ground_state": {"method": "r²SCAN", "program": "dft", "energy_above_hull_meV_per_atom": 25, "magnetic_order": "none"}, "notes_on_the_results": {"notes": ["By Löwdin's projections, Al1's p orbital along the axis of Vzz holds 0.86 electrons, and the two across it 0.96 each on average; Al2's p orbital along the axis of Vzz holds 0.84 electrons, and the two across it 0.92 each on average. These counts move charge from anions to cations, so they compare only between sites with like neighbours, and to about 0.03 electron. In our tests an imbalance of under 0.2 electron followed the gradient poorly.", "At Y1, Y2 and Ag, a coarser mesh of k-points may change the gradient by up to a quarter, or by 0.04 × 10²¹ V/m² where it is small."]}, "run_times": {"this_property": ["r²SCAN single point with electric field gradients, 2 runs (16 atoms): 11 s (288 k-points) and 20 s (640 k-points) on 16 vCPUs (AMD EPYC).", "r²SCAN single point (16 atoms, 288 k-points): 16 s on 16 vCPUs (AMD EPYC).", "Together these used 13 vCPU-minutes."]}}